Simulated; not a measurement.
{"formula": "CHF2KO4S2", "space_group": "P2_1/c", "property": "band gap under pressure", "method": {"name": "r²SCAN+rVV10, from cells of slightly less and more volume with the shape and atoms relaxed, at 0 K", "program": "dft", "known_error": "In our tests of r²SCAN on nine mostly stiff crystals without moments, the gap's dE/d ln V was on average 1.0 eV from the measured one and its dE/dP 7 meV per GPa, though a soft crystal's error per GPa can be many times that."}, "notes": ["The remaining notes are on the crystal's structure and ground state.", "The gap in r²SCAN+rVV10 is typically 20 to 30% too narrow, by our tests."], "caution": "Some of these results are doubtful; see the notes after them.", "structure": {"cell": {"a": 5.441, "b": 14.097, "c": 7.778, "beta": 95.03}, "sites": [["K", "4e", 0.2361, 0.2037, 0.356], ["H", "4e", 0.4331, 0.0989, 0.7619], ["C", "4e", 0.377, 0.6204, 0.7079], ["S", "4e", 0.1921, 0.5992, 0.8607], ["S", "4e", 0.2866, 0.6292, 0.4994], ["O", "4e", 0.0539, 0.1355, 0.6747], ["O", "4e", 0.0467, 0.6705, 0.4631], ["O", "4e", 0.3188, 0.6145, 0.028], ["O", "4e", 0.4901, 0.664, 0.4119], ["F", "4e", 0.1467, 0.0143, 0.3587], ["F", "4e", 0.2476, 0.5238, 0.4264]], "relaxed_in": "r²SCAN+rVV10", "starting_structure": "a measured one from the Crystallography Open Database"}, "values": {"gap_slope_with_pressure_meV_per_GPa": 11.3, "gap_slope_with_log_volume_eV": -0.24, "least_direct_gap_slope_with_log_volume_eV": -0.14, "hydrostatic_bulk_modulus_GPa": 21.7}, "ground_state": {"method": "r²SCAN+rVV10", "program": "dft", "energy_above_hull_meV_per_atom": 287, "band_gap_eV": 5.66, "magnetic_order": "none"}, "notes_on_the_results": {"notes": ["With 2% less and more volume (steps of 0.02 in ln V), and the shape and atoms relaxed, the pressure changes by +0.47 and −0.40 GPa, which is a bulk modulus of 21.7 GPa. Each 1% of volume changes a by 0.16%, b by 0.45% and c by 0.38%, and the angles too.", "The r²SCAN+rVV10 gap changes by +3 meV when squeezed and by −6 meV when stretched, so dE/d ln V is −0.24 eV and dE/dP is 11.3 meV per GPa. The two sides differ, so that slope is rough.", "The least direct gap changes by +2 meV when squeezed and by −4 meV when stretched, so its dE/d ln V is −0.14 eV and its dE/dP is 6.3 meV per GPa.", "A slope of under 1 eV in the volume is within the method's error, so even its sign is unsure.", "The remaining notes are on the crystal's structure and ground state.", "Its volume ends 6% smaller than in the measured structure from which it began."]}, "run_times": {"this_property": ["r²SCAN+rVV10 relaxation in a fixed cell, 7 runs (44 atoms, 72 k-points): from 24 s (2 steps) to 73 s (8 steps) on 16 vCPUs (AMD EPYC), summing to 5.8 min.", "r²SCAN+rVV10 single point with band energies, 3 runs (44 atoms, 24 k-points): from 17 s (bands at 27 k-points) to 26 s (bands at 52 k-points) on 16 vCPUs, summing to 65 s.", "Together these used 1.8 vCPU-hours."]}}